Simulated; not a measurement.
{"formula": "Sr2ZnMoO6", "space_group": "I4/m", "property": "point defect", "of": {"defect": "Mo vacancy"}, "method": {"name": "DD-RSH-CAM supercell at one k-point, with the atoms held where r²SCAN left them after a search in PBEsol, and corrected for its size", "program": "VASP 6.6.1, with our DFT code for the band gap and the permittivities, and pydefect 0.10.1 for the correction"}, "notes": ["Charges from +4 to −6 were calculated, in a supercell of 60 atoms whose images lie 9.7 Å apart. There, at one mean-value k-point, away from Γ, VASP relaxed 101 defect structures with PBEsol, and then, with r²SCAN, the best at each charge that the defect held. A relaxation stops, often at its first step in the second functional, once it is predicted to gain under 4 meV more in the first or 8 meV in the second, and that gain is counted. One that runs out of steps may have up to 50 meV left. The size correction (after Kumagai and Oba) uses a static permittivity of 30 to 37 by axis.", "Only the nearest neighbours are listed, so longer bonds may be left out.", "The remaining notes are on the crystal's structure and ground state.", "The gap in r²SCAN is typically 20 to 30% too narrow, by our tests."], "caution": "Some of these results are doubtful; see the notes after them.", "values": {"host_band_gap_eV": 4.7, "stable_charges": null, "transition_levels": [{"charges": "+4/+3", "above_valence_band_eV": 0.72, "below_conduction_band_eV": 3.98}, {"charges": "+3/+1", "above_valence_band_eV": null, "below_conduction_band_eV": null}, {"charges": "+1/-2", "above_valence_band_eV": null, "below_conduction_band_eV": null}, {"charges": "-2/-6", "above_valence_band_eV": 3.2, "below_conduction_band_eV": 1.49}]}, "structure": {"cell": {"a": 5.562, "c": 8.019}, "sites": [["Sr", "4d", 0, 0.5, 0.25], ["Zn", "2a", 0, 0, 0], ["Mo", "2b", 0, 0, 0.5], ["O", "4e", 0, 0, 0.2607], ["O", "8h", 0.2189, 0.302, 0]], "relaxed_in": "r²SCAN", "starting_structure": "a measured one from the Crystallography Open Database"}, "ground_state": {"method": "r²SCAN", "program": "our DFT code", "energy_above_hull_meV_per_atom": 3, "magnetic_order": "none"}, "notes_on_the_results": {"notes": ["VASP then ran DD-RSH-CAM on eleven of the defect's structures and on the perfect cell, with the atoms held. Those are the states that were stable in r²SCAN or might become so, and the hybrid hasn't tested any other charge. The valence-band top is the perfect cell's highest level, moved by r²SCAN's step from its k-point to the true top, and the gap of 4.7 eV is DD-RSH-CAM's by our DFT code. DD-RSH-CAM's share of exact exchange falls from 100% at short range to 21% at long range, which is the inverse of the crystal's electronic permittivity, and is half way between at 0.3 Å. Where a band edge is made of d levels whose shell isn't full, DD-RSH-CAM's gap can be far too wide: by 1 to 3 eV in the monoxides from MnO to NiO (Liu et al., 2020, J. Phys.: Condens. Matter 32, 015502). In our tests it is 0.7 eV too wide in TiO₂, whose shell is empty, and in LiCoO₂, whose cobalt has no moment, it is 6.5 eV where HSE06 gives 4.2.", "The study in r²SCAN has these doubts. The closed shell at a charge of +2 came out unstable beside a stable open one, from whose structure it wasn't started. So a lower form or spin of it may have been missed, and its energy and levels aren't settled. The closed shell at a charge of 0 came out unstable beside a stable open one, from whose structure it wasn't started. So a lower form or spin of it may have been missed, and its energy and levels aren't settled. That charge may be the lowest in mid-gap, so the energy there isn't settled. With the Fermi level at the conduction-band bottom, Zn on Mo's site and a distant vacancy of Zn together cost 2.5 eV less, so there this vacancy may turn into such a pair. The hybrid ran only on its structures, so a level beside a charge of +2 and 0 isn't settled here either.", "As the Fermi level rises through the gap, the defect's charge seems to go from +4 to +3, then +1, then −2, then −6. (+4/+3) lies 0.72 eV above the valence-band top and 3.98 eV below the conduction-band bottom. (+3/+1) isn't settled, and came out 2.53 eV above the valence-band top and 2.17 eV below the conduction-band bottom. It takes more than one electron at once (negative U), and there the charge +2 lies 1.48 eV higher. (+1/−2) isn't settled, and came out 2.85 eV above the valence-band top and 1.84 eV below the conduction-band bottom. It takes more than one electron at once (negative U), and there the charge 0 lies 0.16 eV higher and −1 lies 0.56 eV higher. (−2/−6) lies 3.20 eV above the valence-band top and 1.49 eV below the conduction-band bottom. It takes more than one electron at once (negative U), and there the charge −3 lies 0.36 eV higher, −4 lies 1.16 eV higher and −5 lies 0.65 eV higher.", "Counting from the valence-band top, the study from r²SCAN's energies, in HSE06's gap of 3.6 eV, has (+4/+3) at 0.84 eV; (+3/+1) at 1.72 eV; (+1/−2) at 1.97 eV; (−2/−6) at 2.28 eV. That puts (+4/+3) 2.80 eV, (+3/+1) 1.92 eV, (+1/−2) 1.68 eV and (−2/−6) 1.37 eV below HSE06's conduction-band bottom. Not all of that study's levels are settled.", "At a charge of −6, its 6 nearest O (at first 1.91 Å away) move about 0.25 Å outwards. At a charge of −2, one O atom nearby moves 1.4 Å towards the site, and then has 2 O at 1.45 to 1.49 Å. At a charge of +1, with one unpaired electron and 83% of the atoms' spin on two O, one O atom nearby moves 1.6 Å, and then has 1 O at 1.39 Å, while one other O atom moves 1.4 Å, and 5 atoms have between them formed 3 O–O bonds of 1.39 to 1.44 Å. At a charge of +3, with one unpaired electron and 88% of the atoms' spin on five O, one O atom nearby moves 1.7 Å, and then has 2 O at 1.40 Å, while 2 other O atoms move 0.9 to 1.5 Å, and 6 atoms have between them formed 4 O–O bonds of 1.40 Å. At a charge of +4, one O atom nearby moves 1.6 Å, and then has 2 O at 1.35 to 1.38 Å, while 2 other O atoms move 0.8 to 1.5 Å, and 6 atoms have between them formed 4 O–O bonds of 1.35 to 1.38 Å.", "At a charge of −3, DD-RSH-CAM leaves a force of 2.7 eV/Å, net of any in the perfect cell, on an atom of a localised state that misses being stable by 0.36 eV, so that state might gain up to some tenths of an eV by relaxing.", "At a charge of −4 or above, the vacancy's holes can bond the anions around it in many ways. So further starting structures brought those anions together, or moved one towards the empty site. The most promising new structures, if any, were also relaxed in r²SCAN, and count where it finds them clearly lower. A still lower one isn't ruled out. At a charge of −6 the correction for the cell's size is 4.6 eV. It takes the charge as a point, and hasn't been tested here at so high a charge, so what rests on that state is less sure than usual."], "on_the_method": {"known_error": "This sort of defect wasn't checked systematically, but donors' levels deeper than 0.1 eV were 0.4 eV from measured ones on average, and anion vacancies' 0.2 eV."}}, "run_times": {"this_property": ["Our DFT code, r²SCAN DFPT permittivity and Born charges with their ground state (10 atoms, 5×5×5 k-mesh, further k-points of its own for the field's response): 10 s on 16 vCPUs (AMD EPYC).", "Our DFT code, RPA@r²SCAN dielectric matrix at one q-point with its ground state (10 atoms, 4 k-points, 1,113 empty bands, 150 eV screening cutoff): 14 s on 16 vCPUs (AMD EPYC).", "Our DFT code, DD-RSH-CAM single point (10 atoms, 4×4×4 k-mesh): 24 s on 16 vCPUs (AMD EPYC).", "Our DFT code, DD-RSH-CAM's screened stand-in single point with band energies (10 atoms, 4×4×4 k-mesh, bands at 4 k-points): 48 s on 16 vCPUs (AMD EPYC).", "Our DFT code, r²SCAN single point (10 atoms, 4×4×4 k-mesh): 12 s on 4 vCPUs (AMD EPYC 7R43).", "Our DFT code, HSE06 single point with band energies (10 atoms, 4×4×4 k-mesh, bands at 4 k-points): 35 s on 16 vCPUs (AMD EPYC).", "Our DFT code, r²SCAN single point with band energies (10 atoms, 6×6×6 k-mesh, bands at 4 k-points): 8 s on 4 vCPUs (AMD EPYC).", "Our DFT code, r²SCAN DFPT Γ-point phonons, permittivity and Born charges with their ground state (10 atoms, 5×5×5 k-mesh, further k-points of its own for the field's response): 21 s on 16 vCPUs (AMD EPYC).", "pydefect, finite-size charge corrections, 118 runs: 1 to 4 s each on 4 vCPUs, summing to 4.3 min.", "Its runs, timed or not, include those on the perfect crystal, and the semilocal search for the defect's structures."]}}